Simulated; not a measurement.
{"formula": "Mo3Pt2N", "space_group": "P4_132", "property": "plasma frequency and Fermi velocity", "method": {"name": "r²SCAN", "program": "The DFT code and BoltzTraP2 26.3.1", "known_error": "In our tests on 28 metals, its plasma frequencies missed the measured ones by 13% in the median and were mostly too high, most of all in the magnets Fe and FeSn, at 1.7 and 2.6 times the measured."}, "notes": ["BoltzTraP2 interpolated the bands from 182 irreducible k-points. The sums over the Fermi surface are at 300 K, without spin–orbit coupling. The plasma frequency is Drude's, unscreened. All electrons are taken to have one mean free path λ, which isn't calculated. Correlations that make electrons heavier are left out."], "values": {"plasma_frequency_eV": 1.25, "rms_fermi_velocity_1e5_m_per_s": 2.07, "resistivity_times_mean_free_path_1e-16_ohm_m2": 70.9}, "structure": {"cell": {"a": 6.852}, "sites": [["Mo", "12d", 0.125, 0.2002, 0.4502], ["Pt", "8c", 0.0567, 0.0567, 0.0567], ["N", "4a", 0.375, 0.375, 0.375]], "relaxed_in": "r²SCAN", "starting_structure": "a calculated one from the Materials Project"}, "ground_state": {"method": "r²SCAN", "program": "dft", "energy_above_hull_meV_per_atom": 3, "magnetic_order": "none"}, "notes_on_the_results": {"notes": ["On their own k-mesh, these sums have 0.19 states per eV and atom at the Fermi level.", "The remaining notes are on the crystal's structure and ground state.", "Spin–orbit coupling takes the ground state's density of states at the Fermi level from 0.22 to 0.26 per eV per atom."]}, "run_times": {"this_property": ["r²SCAN single point with band energies, 7 runs (24 atoms, 128 k-points): from 18 s (bands at 19 k-points) to 1.8 min (bands at 320 k-points) on 16 vCPUs (AMD EPYC), summing to 7.2 min.", "BoltzTraP2, band interpolation and Boltzmann transport, 4 runs (24 atoms): from 2 s (8 bands, 19 irreducible k-points) to 4 s (9 bands, 182 irreducible k-points) on 4 vCPUs (Intel Xeon), summing to 10 s.", "Together these used 1.9 vCPU-hours."]}}